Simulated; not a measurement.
{"formula": "Ba3SrY2Sb2O12", "space_group": "R3", "property": "Seebeck coefficient against doping and temperature", "of": {"carriers": "holes"}, "method": {"name": "Boltzmann equation at a constant relaxation time, on HSE06's bands with spin–orbit coupling, as our own script fitted them to its levels and r²SCAN's", "program": "The DFT code and BoltzTraP2 26.3.1", "known_error": "In our only tests with gaps over 1 eV in r²SCAN, on three oxides and TiCoSb, whose gaps reach 2.2 eV, it fell short of all 14 measured coefficients, typically by a third. Our checks add no k-points between the lines that a note describes, so a value can occasionally be off by several times what they show, above all where many bands cross near an edge, as in a supercell."}, "notes": ["Each mass is that of one parabolic band with as many holes and the same conductivity or Seebeck coefficient.", "The values without an axis are for grains of all orientations side by side.", "While one sign of carrier conducts, the coefficient depends on how the relaxation time changes with energy, and not on its length. The second set of values has scattering in proportion to the density of states, which in doped crystals missed measurements by more, nearly always falling short, and sometimes had the wrong sign.", "Doping only moves the Fermi level in the static crystal's bands, which is crude at 10²¹ per cm³. Phonon drag and polarons are left out, and whether the crystal can be so doped or so heated isn't calculated.", "The remaining notes are on the crystal's structure and ground state.", "The gap in r²SCAN is typically 20 to 30% too narrow, by our tests."], "caution": "Some of these results are doubtful; see the notes after them.", "structure": {"cell": {"a": 5.944, "c": 28.988}, "sites": [["Ba", "3a", 0, 0, 0], ["Ba", "3a", 0, 0, 0.2497], ["Ba", "3a", 0, 0, 0.4997], ["Sr", "3a", 0, 0, 0.7484], ["Y", "3a", 0, 0, 0.3754], ["Y", "3a", 0, 0, 0.874], ["Sb", "3a", 0, 0, 0.1241], ["Sb", "3a", 0, 0, 0.6252], ["O", "9b", 0.0187, 0.5349, 0.2522], ["O", "9b", 0.0213, 0.5629, 0.7515], ["O", "9b", 0.1404, 0.3517, 0.8301], ["O", "9b", 0.1499, 0.3545, 0.3319]], "relaxed_in": "r²SCAN", "starting_structure": "a calculated one from the Materials Project"}, "values": {"net_doping_per_cm3": [1e+18, 1e+19, 1e+20, 1e+21], "seebeck_coefficient_microvolt_per_K": {"300 K": [756, 558, 360, 164], "600 K": [812, 614, 416, 217], "900 K": [848, 649, 451, 253]}, "seebeck_coefficient_with_scattering_by_density_of_states_microvolt_per_K": {"300 K": [733, 535, 337, 147], "600 K": [793, 595, 396, 199], "900 K": [829, 631, 432, 235]}, "seebeck_coefficient_by_axis_microvolt_per_K": {"a": {"300 K": [756, 557, 359, 163], "600 K": [812, 614, 415, 217], "900 K": [847, 648, 450, 252]}, "c": {"300 K": [758, 559, 361, 165], "600 K": [814, 615, 417, 218], "900 K": [850, 651, 453, 255]}}, "conductivity_over_relaxation_time_1e18_per_ohm_m_s": {"300 K": [0.011, 0.11, 1.1, 11], "600 K": [0.0095, 0.095, 0.95, 9.1], "900 K": [0.008, 0.08, 0.79, 7.6]}, "conductivity_over_relaxation_time_by_axis_1e18_per_ohm_m_s": {"a": {"300 K": [0.012, 0.12, 1.2, 11], "600 K": [0.0096, 0.096, 0.95, 9.1], "900 K": [0.008, 0.08, 0.79, 7.6]}, "c": {"300 K": [0.011, 0.11, 1.1, 11], "600 K": [0.0094, 0.094, 0.94, 9.0], "900 K": [0.0079, 0.079, 0.79, 7.6]}}, "fermi_level_below_the_valence_band_top_eV": {"300 K": [-0.17, -0.11, -0.05, 0.02], "600 K": [-0.39, -0.27, -0.15, -0.02], "900 K": [-0.62, -0.44, -0.26, -0.08]}, "conductivity_mass_in_electron_masses": {"300 K": [2.5, 2.5, 2.5, 2.5], "600 K": [3.0, 3.0, 3.0, 3.1], "900 K": [3.5, 3.5, 3.6, 3.7]}, "seebeck_mass_in_electron_masses": {"300 K": [7.7, 7.7, 7.6, 6.9], "600 K": [5.9, 5.9, 5.9, 5.6], "900 K": [5.2, 5.2, 5.2, 5.0]}, "highest_power_factor_over_relaxation_time_1e10_W_per_m_K2_s": {"300 K": 30, "600 K": 43, "900 K": 49}, "doping_at_that_power_factor_per_cm3": {"300 K": 9e+20, "600 K": 1e+21, "900 K": 1e+21}, "seebeck_coefficient_at_that_power_factor_microvolt_per_K": {"300 K": 173, "600 K": 217, "900 K": 253}, "gap_of_these_bands_eV": 5.72}, "ground_state": {"method": "r²SCAN", "program": "dft", "energy_above_hull_meV_per_atom": 9, "magnetic_order": "none"}, "notes_on_the_results": {"notes": ["The bands are r²SCAN's, corrected by a fit to HSE06's own levels at 40 k-points. Near the edges the fit misses a point that is left out of it by about 2 meV, on average.", "The bands have a gap of 5.72 eV, against a gap of 4.76 eV in r²SCAN with spin–orbit coupling.", "Within 0.3 eV of their top, the valence bands have maxima at the zone-boundary point k = (0, 0.5, 1) (one valley), at the zone-boundary point k = (0, 0.5, 1) (one valley), at the zone-boundary point k = (0, 0.5, 1) (one valley), at Γ (one valley, 0.04 eV lower) and further off at other points. Here k is in the reciprocal axes of the conventional cell. Valleys with a barrier of under 15 meV between them count as one. Where two bands cross, the interpolation can make the crossing look like a valley.", "The sums count the calculated bands' states within 1.2 eV of the band edges, with BoltzTraP2's limit on the Fermi function's argument (fd._FD_XMAX) set to 60. For the second set, our script finds the mean squared velocity at each energy in bins of 0.005 meV, on up to eight randomly shifted k-meshes.", "BoltzTraP2 interpolated the bands from 2,612 k-points that symmetry leaves distinct, and misses further points near the edges by about 1 meV. The crystal's lattice planes lie up to 9.7 Å apart, so each k-point near a band edge was put on a line of 16 across the zone, at right angles to those planes. As a check, the sums were repeated with lines of half as many, and with a Fourier series that is smoother from one line to the next, each time with other random shifts. That changes the given tables of Seebeck coefficients and conductivities by 2% or less, with a coefficient's size taken as at least 86 μV/K and at most 500.", "The highest power factor is sought among the dopings of 10¹⁷ to 10²¹ per cm³ that give the coefficient the carriers' own sign, and leave the Fermi level within 0.5 eV of the gap. At 600 and 900 K it is still rising at one of those limits.", "The remaining notes are on the crystal's structure and ground state.", "The crystal's relaxation began in space group P1 with 20 atoms in the primitive cell, and ended within 0.03 Å of the higher symmetry of space group R3."]}, "run_times": {"this_property": ["r²SCAN+SOC single point with band energies, 9 runs (20 atoms, 32 k-points): from 46 s (bands at 10 k-points) to 2.5 min (bands at 74 k-points) on 16 vCPUs (Intel Xeon), summing to 15 min.", "Gaussian-process model of a hybrid's correction to the bands, 3 runs: 4 to 5 s each on 4 vCPUs (Intel Xeon), summing to 13 s.", "HSE06+SOC single point with band energies, 3 runs (20 atoms, 18 k-points, light settings): from 2.8 min (bands at 9 k-points) to 4.2 min (bands at 12 k-points) on 32 vCPUs (Intel Xeon), summing to 11 min.", "r²SCAN+SOC single point with band energies, 25 runs (20 atoms, 32 k-points): from 2.1 min to 8.8 min (both of those: bands at 88 k-points) on 16 vCPUs (Intel Xeon), summing to 1.8 h.", "BoltzTraP2, band interpolation and Boltzmann transport, 3 runs (20 atoms, 40 bands): from 1.9 min (1,308 irreducible k-points) to 2.4 min (2,612 irreducible k-points) on 4 vCPUs (AMD EPYC), summing to 6.6 min.", "BoltzTraP2, band interpolation and search for valleys (20 atoms, 40 bands, 427 irreducible k-points): 13 s on 4 vCPUs (AMD EPYC).", "Together these used 39 vCPU-hours."]}}